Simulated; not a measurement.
{"formula": "Y3Ni8In", "space_group": "R3m", "property": "relaxed structure and formation energy", "method": {"name": "r²SCAN", "program": "dft", "known_error": "On alloys and other crystals with few anions or none in our tests, it missed measured formation enthalpies by 0.05 eV per atom and volumes by 1.5% on average. Its competing phases and elements may have used any of our builds. Put on one zero, their energies agreed within 0.13 meV per atom in nine of ten, but about one magnetic run in fifty ended in another state."}, "notes": ["A learned potential took the relaxation's first steps, and DFT finished it. No distortion of lower symmetry was looked for, except any that an order of spins or orbitals brings, so the crystal may be unstable against one.", "The hull is built from a list of measured and predicted phases of these elements, in the same method. Most of those were relaxed by a learned potential and then loosely by DFT, which in a few left the potential's cell as it was.", "In our tests the cohesive energies of 22 transition metals missed by 0.4 eV per atom on average, and a compound carries its elements' errors in proportion.", "The states at the Fermi level are averaged over about 0.1 eV.", "A label such as Y1 counts that element's sites, in the structure's order.", "The formation energy is relative to hcp Y (ferromagnetic in r²SCAN, unlike the real metal; the moments lower that metal by about 40 meV per Y atom), ferromagnetic fcc Ni and tetragonal In.", "Our list of phases has no other structure of this formula, so none was compared."], "values": {"formation_energy_eV_per_atom": -0.364, "energy_above_hull_meV_per_atom": 26, "cohesive_energy_eV_per_atom": 4.7, "band_gap_eV": 0.0, "states_at_fermi_level_per_eV_per_atom": 0.72, "unenhanced_sommerfeld_coefficient_mJ_per_K2_per_mol_of_atoms": 1.69, "density_g_per_cm3": 8.03, "volume_Å3_per_atom": 14.67, "magnetic_order": "none", "dimensions_of_bonding": 3, "is_polar": true, "nearest_neighbours_Å": {"Ni–Ni": 2.48, "Y–Ni": 2.85, "Ni–In": 2.87}, "neighbours": {"Y1": "12 Ni (3 at 2.85, 3 at 2.91 and 6 at 2.97 Å), 3 In at 3.01 Å and 1 Y at 3.12 Å", "Y2": "12 Ni (6 at 2.92, 3 at 2.93 and 3 at 2.96 Å) and 4 Y (3 at 3.11 and 1 at 3.12 Å)", "Y3": "12 Ni (6 at 2.87, 3 at 2.95 and 3 at 3.05 Å), 1 In at 3.01 Å and 3 Y at 3.11 Å", "Ni1": "6 Ni (3 at 2.48 and 3 at 2.50 Å), 3 Y at 2.91 Å and 3 In at 2.91 Å [icosahedron]", "Ni2": "6 Ni (3 at 2.50 and 3 at 2.52 Å) and 6 Y (3 at 2.93 and 3 at 2.95 Å) [icosahedron]", "Ni3": "6 Ni (2 at 2.48 and 4 at 2.50 Å), 1 In at 2.87 Å and 5 Y (2 at 2.92, 2 at 2.97 and 1 at 3.05 Å) [icosahedron]", "Ni4": "6 Ni (3 at 2.48, 2 at 2.51 and 1 at 2.52 Å), 4 Y (1 at 2.85, 2 at 2.87 and 1 at 2.96 Å) and 2 In at 2.95 Å [icosahedron]", "In": "12 Ni (3 at 2.87, 3 at 2.91 and 6 at 2.95 Å) and 4 Y at 3.01 Å"}, "lowest_mixture_of_other_formulas": [{"formula": "Y2Ni7", "space_group": "R-3m", "share_of_atoms": 0.643, "formation_energy_eV_per_atom": -0.335, "structure_is_from": "the Materials Project"}, {"formula": "YNi2In", "space_group": "Pmma", "share_of_atoms": 0.238, "formation_energy_eV_per_atom": -0.466, "structure_is_by_analogy": true}, {"formula": "Y2Ni2In", "space_group": "Cmmm", "share_of_atoms": 0.119, "formation_energy_eV_per_atom": -0.537, "structure_is_from": "the Materials Project"}], "energy_above_that_mixture_meV_per_atom": 26}, "structure": {"cell": {"a": 4.987, "c": 24.52}, "sites": [["Y", "3a", 0, 0, 0], ["Y", "3a", 0, 0, 0.1272], ["Y", "3a", 0, 0, 0.5084], ["Ni", "3a", 0, 0, 0.3156], ["Ni", "3a", 0, 0, 0.8156], ["Ni", "9b", 0.1674, 0.8326, 0.3989], ["Ni", "9b", 0.1678, 0.8322, 0.8997], ["In", "3a", 0, 0, 0.631]], "relaxed_in": "r²SCAN", "before_relaxation": {"source": "a calculated one from the Alexandria database", "space_group": "R3m", "cell": {"a": 5.036, "c": 24.806}, "sites": [["Y", "3a", 0, 0, 0], ["Y", "3a", 0, 0, 0.1274], ["Y", "3a", 0, 0, 0.5086], ["Ni", "3a", 0, 0, 0.3159], ["Ni", "3a", 0, 0, 0.8158], ["Ni", "9b", 0.1671, 0.8329, 0.3994], ["Ni", "9b", 0.1678, 0.8322, 0.8996], ["In", "3a", 0, 0, 0.6312]]}}, "notes_on_the_results": {"notes": ["The relaxed crystal is itself among the listed phases, one from Alexandria.", "No lower state came from starting with parallel or opposed spins."]}, "run_times": {"relaxation_and_ground_state": ["The learned potential PET-OMat, first guess at the structure, which DFT may not use (12 atoms): 12 s on 4 vCPUs (AMD EPYC).", "r²SCAN single point, 12 runs (12 atoms): from 16 s (196 k-points, light settings) to 44 s (196 k-points, spin-polarised, light settings) on 4 vCPUs, summing to 6.7 min.", "r²SCAN single point, 2 runs (12 atoms, 196 k-points, spin-polarised, light settings): 21 s each on 16 vCPUs (AMD EPYC).", "r²SCAN relaxation (12 atoms, 256 k-points, 5 steps): 13 s on 16 vCPUs (AMD EPYC).", "r²SCAN single point with band energies (12 atoms, 256 k-points, bands at 150 k-points): 15 s on 16 vCPUs (AMD EPYC).", "Together these used 46 vCPU-minutes."]}}